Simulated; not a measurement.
{"formula": "LiPbCeBr6", "space_group": "P-31c", "property": "Bader charges", "method": {"name": "r²SCAN+U (U = 1 eV on Ce), with Bader's analysis of the density", "program": "our DFT code", "known_error": "In our tests on over 100 crystals, our DFT code's and VASP's mean charges of an element differed by 0.01 e in the median, and by about 0.3 e at most, in perchlorates, where our DFT code's match a calculation with all the electrons."}, "notes": ["A Bader charge is not an oxidation state: in a salt it's usually smaller, and in an alloy it also counts how the atoms share the space.", "Our own script averages the atoms' charges, and gives any maximum of the density on a bond between two like atoms of a non-metal or metalloid to those atoms.", "The values leave out spin–orbit coupling.", "The remaining notes are on the crystal's structure and ground state.", "In our tests on UO₂, CeO₂ and CeF₃, the gap in r²SCAN+U was about 1 to 3 eV too narrow (against the measured gaps in Chen and Kaltsoyannis, J. Phys. Chem. C 126, 11426, 2022; Lukens et al., Chemical Science, 2023; and Itoh et al., Journal of Luminescence, 2009).", "With spin–orbit coupling a gap in r²SCAN+U is usually too narrow, so it needn't be nearer the real one than the gap without.", "r²SCAN+U can choose the wrong magnetic order, or give one to a crystal that really has none."], "caution": "The crystal's structure or ground state is in some doubt; see the notes after the results.", "structure": {"cell": {"a": 7.216, "c": 13.245}, "sites": [["Li", "2c", "1/3", "2/3", 0.25], ["Pb", "2b", 0, 0, 0], ["Ce", "2d", "2/3", "1/3", 0.25], ["Br", "12i", 0.0163, 0.3581, 0.1285]], "relaxed_in": "r²SCAN+U (U = 1 eV on Ce)", "starting_structure": "a calculated one from the Alexandria database"}, "values": {"mean_charges_e": {"Li": 0.92, "Pb": 1.26, "Ce": 2.0, "Br": -0.7}, "mean_basin_volumes_Å3": {"Li": 4.0, "Pb": 25.9, "Ce": 21.1, "Br": 40.7}}, "ground_state": {"method": "r²SCAN+U", "program": "our DFT code", "energy_above_hull_meV_per_atom": 32, "magnetic_order": "ferromagnetic", "kind_of_order_is_decided_in_this_method": false}, "notes_on_the_results": {"notes": ["The remaining notes are on the crystal's structure and ground state.", "The magnetic order is undecided, since the lowest states are too close to rank with confidence. The spins lie 7.2 Å or more apart and hardly couple, so they would be paramagnetic at all but the lowest temperatures."]}, "run_times": {"this_property": ["Our DFT code, r²SCAN+U single point with Bader charges (18 atoms, 75 k-points, spin-polarised): 25 s on 16 vCPUs (Intel Xeon)."]}}